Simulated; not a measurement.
{"formula": "Ca2Ir4SnGe3", "space_group": "P-4m2", "property": "optical response and colour of a metal", "method": {"name": "r²SCAN", "program": "dft", "known_error": "In our tests on 21 metals, its reflectance near 633 nm missed the measured one by 4 percentage points in the median, but by 19 to 28 in copper, TiN and AuAl₂, and in an earlier test by 38 in VN."}, "notes": ["The spectrum is that of independent particles, without local fields or spin–orbit coupling. The free electrons' damping isn't calculated, but taken as 0.1 eV. The transitions between bands are smeared by 0.1 eV, and their lifetimes, which would smooth peaks and dips, are left out.", "A reflectance is a flat surface's at normal incidence, and the colour is that of its mirror reflection in daylight. They and ε are means over polarisations. The film is free-standing and has that mean ε, and the sunlight is AM1.5G. The sphere is far smaller than the wavelength, and a value for a range is a mean over photon energy.", "The lowest plasmon is taken as the first energy at which ε₁ rises through zero with an ε₂ under 2, or under 5 if that zero is sharp. The strongest peak of energy loss can lie far higher. Over 8 eV ε₁ often grazes zero, so the plasmon can be many eV wide, and another zero could have counted. Its energy hasn't been tested against measurement."], "values": {"unscreened_plasma_energy_of_free_electrons_eV": 3.7, "least_unscreened_plasma_energy_over_polarisations_eV": 2.19, "polarisation_of_plasmon_and_onset": "across c", "lowest_plasmon_eV": 18.11, "interband_onset_eV": null, "reflectance_percent": {"450 nm": 50, "550 nm": 52, "633 nm": 59, "650 nm": 60}, "permittivity_at_633_nm": {"ε1": -5.4, "ε2": 16}, "interband_ε2": {"0.5 eV": 52, "0.75 eV": 49, "1 eV": 31, "1.25 eV": 25, "1.5 eV": 28, "2 eV": 15, "3 eV": 9.0, "5 eV": 6.3}, "plasmonic_quality_−ε1/ε2_at_633_nm": 0.34, "colour_CIELAB": {"L*": 78, "a*": 2, "b*": 3, "C*": 4}, "sunlight_absorbed_by_an_opaque_piece_percent": 42, "daylight_through_a_10_nm_film_percent": 30, "width_of_hyperbolic_range_eV": 0.0, "absorption_of_a_small_sphere_in_water_um2_per_um3": {"400 to 700 nm": 20, "700 to 1350 nm": 5.5}, "mean_interband_ε2_from_800_to_2500_nm": 37}, "structure": {"cell": {"a": 4.227, "c": 10.482}, "sites": [["Ca", "2g", 0, 0.5, 0.2386], ["Ir", "1a", 0, 0, 0], ["Ir", "1b", 0.5, 0.5, 0], ["Ir", "2g", 0, 0.5, 0.6417], ["Sn", "1c", 0.5, 0.5, 0.5], ["Ge", "1d", 0, 0, 0.5], ["Ge", "2g", 0, 0.5, 0.8756]], "relaxed_in": "r²SCAN", "starting_structure": "a calculated one from the Alexandria database"}, "ground_state": {"method": "r²SCAN", "program": "dft", "energy_above_hull_meV_per_atom": 47, "magnetic_order": "none"}, "notes_on_the_results": {"notes": ["The free electrons' plasma energy is 3.70 eV (4.3 across c and 2.2 along c). The plasmon is given for light polarised across c, where the crystal conducts best. That polarisation's ε₁ first rises through zero at 1.21 eV, but with an ε₂ of 15 that is too damped to count as a plasmon. The lowest zero that is sharp, or has little loss, is the plasmon at 18.11 eV.", "For light polarised across c, the ε₂ of the transitions between bands is already over 1 at 0.3 eV, the lowest energy that is looked at, so no onset is given. A clear window, in which it stays under 1 just above the plasmon, is looked for only where the plasmon lies under 5 eV.", "At 633 nm, by axis, ε is −0.38 + 17i across c and −15 + 14i along c. Depending on the polarisation, it reflects 51% across c and 74% along c, a contrast of 23 points.", "The absorption of a small sphere of it in water has no strong, clear peak between 0.5 and 5 eV, but rises to 48 μm² per μm³ by 5 eV. The sphere's plasmon needs ε₁ near −3.5 and a small ε₂.", "From 3.17 eV to 4.05 eV, ε₁ is negative for one polarisation and positive for another, and that is the widest of several such stretches. But to count as hyperbolic it has to be larger in size than ε₂ in both, and no such range is 0.05 eV wide. Within that stretch it comes nearest at 3.96 eV, where ε is 0.82 + 6.9i across c and −0.64 + 5.8i along c."]}, "run_times": {"this_property": ["r²SCAN single point with independent-particle optics (10 atoms, 300 k-points, 75-point k-mesh for the optics, 161 bands, k·p interpolation between the k-points): 90 s on 4 vCPUs (AMD EPYC)."]}}